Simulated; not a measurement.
{"what": "the O 1s and Si 2p XPS lines at a defect", "defect": "a dangling bond on Si, backed by two Si and one O", "passivant": "OH", "place": "0.6 Å into the Si from interface 2, the lower (001) face of Si under HfO₂", "stack": "HfO₂ on Si(001)", "series": ["XPS lines: one dangling bond's passivants (at H122, a dangling bond on Si, backed by two Si and one O) in a stack of HfO₂ on Si(001), by the passivant", "XPS lines: OH on the dangling bonds in a stack of HfO₂ on Si(001)"], "model": "The clean cell has 237 atoms and is 10.9 × 10.9 Å in the plane. It repeats 17 Å of Si and 14 Å of amorphous HfO₂, with no vacuum. The cell is a periodic stack of 17 Å of Si(001), at its own r²SCAN lattice in the plane, and 14 Å of amorphous HfO₂, of about 10.0 g/cm³. The channel's two faces have 24 Si–O and 4 Si–H bonds, and 2 Si–Si between their own atoms. The film has just enough oxygen to close every shell. The learned potentials NEP89 and PET-MAD melted the film and cooled it over about 160 ps, with restraints that kept the faces' chosen bonds, the layers and a small dipole, and kept it from crystallising. It was chosen from several such quenches for a clean gap and a weak field in the channel, in r²SCAN. r²SCAN made and undid 24 defects in it, to let it settle, and relaxed its atoms and its period. A real interface has many local structures, and this is only one model.", "method": "XPS binding energies by ΔSCF in VASP 6.6.1, with plane waves to 420 eV and PAW potentials, in the screened hybrid HSE06, the meta-GGA r²SCAN and the GGA PBEsol, each self-consistent. A binding energy is the total energy with one core electron taken from one atom, less the ground state's, with the atoms held. The valence electrons relax about the hole. The hole is spherical and has no spin, and the other core electrons are frozen, so there are no multiplets, spin–orbit splittings, satellites or widths. The structures were relaxed beforehand in our DFT code's HSE06. The runs have the one k-point (¼, ¼, ¼). The electron leaves the cell, and the hole's periodic images are removed by this study's own solution of Komsa and Pasquarello's model, with the layers' calculated optical permittivities. That leaves a lone hole at its nearest interface, with the thick layer on each side going on for ever, and with any layer of under 8.5 Å between them as it is. No layer has free carriers. The defect has the lowest form that a search found near its site, from starts that were built by rule or proposed by learned potentials. It's named as it was built, and its bonds show what it became. Only a few of the added and near atoms have a hole. Most near ones were picked for a bond to an added atom or for the largest change of their potential in our DFT code, so they aren't typical. Each charge has the spin that a search for lower electronic states found in our DFT code, and keeps it with the hole. Of the charges that stayed at the defect, those given are up to three that HSE06 has lowest as the Fermi level crosses the gap of Si, with the one at its top, and the neutral one of a bare O vacancy. None under −4 was tried, and those over +4 only for some impurities and added protons. The defect's own images are removed by that model too, with static permittivities, and its cell is lined up with the clean stack at the far atoms. The PAW files are H, Hf_sv_GW, O and Si_GW. VASP's warning from BRMIX comes once, as a charged cell's run starts from neutral atoms' densities, and is harmless there. Where mixing didn't settle, a run went on by direct minimisation, and any error from FEXCP is that first try's.", "known_errors": "Against measurements, this study's HSE06 values (r²SCAN's at metals) were off on average by 0.32 eV (28.4%) in 55 shifts of atoms at interfaces or defects (with the right sign in 50 of the 51 of 0.3 eV or more), 0.33 eV (12.1%) in 16 shifts between layers (with the right sign in 16 of the 16 of 0.3 eV or more) and 0.42 eV (42% of a typical shift of 1 eV) in 38 lines counted from another element's or from a metal's Fermi level. Our marks are 25% with nine right signs in ten for each of the first two groups, and 0.5 eV for the third. By those, the first misses. Without GeO₂'s values, whose miss led us to change Ge's PAW file, the first group was 0.29 eV (26.6%) off, and the first misses. 49 more measured values have no calculated one. A measured peak's assignment to a bonding is itself often inferred, and some were measured on another shell, as Ga's and Ge's 3d. Of the shifts in the first two groups, O's 12 were 0.50 eV (32.1%) off; Si's 36 were 0.20 eV (10.8%) off. As a test of the frozen core, HSE06's shifts between gas molecules were set against all-electron ΔSCF in PySCF: O 1s was, on average over 15 shifts, 0.02 eV (1%) off; Si 2p was, on average over 5 shifts, 0.26 eV (12%) too large. In r²SCAN, a cell of twice the area moved six shifts in three clean stacks by up to 0.04 eV (4% of a shift of 1 eV), and a 4 × 4 mesh of k-points by up to 0.01. A shift between two layers includes this model's interface dipole. Its error can only be judged from the band offsets, which have the functional's own error too. In our DFT code's HSE06 its barrier for holes from Si into amorphous HfO₂, as a mean over its interfaces, is 0.20 eV (8%) under the median of 6 laboratories' measurements, which span 0.6 eV. Over this study's defects the size checks average 0.02, 0.03 and 0.07 eV at charges 0, ±1 and ±2 (about 9, 3 and 6% of the initial-state changes), though far-reaching forms have none. At ±3 and ±4, where few have one, the correction for the defect's images averages 0.4 eV (25%). No higher charge has one, so those are the least sure. ", "conventions": "A shift is positive where the binding energy is higher, and counts from a layer's mean line in the clean stack: O 1s from that of the amorphous HfO₂ and Si 2p from that of the Si. A mean line is that of the layer's regular inner atoms, with their mean initial state and the mean screening of up to three of them. A shift's initial-state part is that of the core's Kohn–Sham level in the ground state, and its final-state part is the rest, which comes from how the hole is screened. Each binding energy is calculated as a difference from the same line in a gas, and put on an absolute scale by the measured O 1s at 539.9 eV in H₂O (as given in Huang, J. Chem. Theory Comput., 20, 7990, 2024) and Si 2p at 107.3 eV in SiH₄ (as given in Ozaki, arXiv:1607.05544, 2016). A shift uses no measured value. The valence edge of Si is its bulk's, at the layer's middle in the clean stack, in each functional's own bands, and a crystal's includes spin–orbit coupling. Its distance from this cell's last filled level is our DFT code's, with r²SCAN's for PBEsol. A measurement from the Fermi level is higher by that level's height over the edge. An IAO charge is an atom's charge in our DFT code's intrinsic atomic orbitals, in HSE06, without the hole. Atoms keep their numbers in the clean stack. A depth counts from the plane that divides two layers, which an interface's own atoms can lie on either side of. Interface 1 is the upper (001) face of Si under HfO₂. Interface 2 is the lower (001) face of Si under HfO₂. Added atoms follow the last. A change is an atom's binding energy with the defect, less its own in the clean stack. Places in Å count from the defect's centre, with z across the layers.", "mean_lines_of_the_clean_stack": [{"line": "Si 2p", "layer": "Si", "inner_atoms": 72, "of_which_a_hole_counts_in_the_mean": 1, "shift_eV": "the zero", "Si 2p binding energy from the valence edge of Si, eV": {"HSE06": 99.17, "r²SCAN": 99.31, "PBEsol": 99.63}, "standard_deviation_of_their_initial_state_shifts_in_PBEsol_eV": 0.08, "slope_of_the_layer's_initial_state_shifts_along_z_in_PBEsol_eV_per_nm": 0.1, "part of the line that is screening by the other layers, in the continuum model, eV": 0.02}, {"line": "O 1s", "layer": "amorphous HfO₂", "inner_atoms": 57, "of_which_a_hole_counts_in_the_mean": 3, "shift_eV": "the zero", "O 1s binding energy from the valence edge of Si, eV": {"HSE06": 529.99, "r²SCAN": 530.26, "PBEsol": 530.58}, "standard_deviation_of_their_initial_state_shifts_in_PBEsol_eV": 0.27, "slope_of_the_layer's_initial_state_shifts_along_z_in_PBEsol_eV_per_nm": 0.28, "part of the line that is screening by the other layers, in the continuum model, eV": -0.06}], "the_same_atoms_in_the_clean_stack": [{"atom": "Si4", "place": "0.6 Å into the Si from interface 2", "bonds_angstrom": {"H122": 1.488, "O117": 1.635, "Si11": 2.318, "Si12": 2.326}, "iao_charge": 0.69, "Si 2p shift, eV": {"HSE06": 0.86, "r²SCAN": 0.91, "PBEsol": 0.76}, "parts_of_PBEsol's_shift_eV": {"initial_state": 0.23, "final_state": 0.53}}, {"atom": "O123", "place": "1.0 Å into the amorphous HfO₂ from interface 2", "bonds_angstrom": {"Si5": 1.66, "Hf169": 2.172, "Hf211": 2.484}, "bond_angles_degrees": [91, 127, 131], "iao_charge": -0.88, "O 1s shift, eV": {"HSE06": 0.78, "r²SCAN": 0.79, "PBEsol": 0.67}, "parts_of_PBEsol's_shift_eV": {"initial_state": 0.77, "final_state": -0.1}}], "with_the_defect": [{"charge": "0", "net_spin_moment_mu_B": 0, "Fermi levels at which our DFT code's HSE06 has it lowest of the charges that stayed at the defect, in eV over the valence edge of Si where that layer comes nearest, in a gap of 1.13 eV": [0.0, 1.13], "place": "0.4 Å into the amorphous HfO₂ from interface 2", "new_bonds_angstrom": {"Si4–O238": 1.64, "O238–H239": 0.98}, "broken_bonds_angstrom": {"O123–Hf211": 2.94}, "atoms_with_a_hole": [{"atom": "O238", "which": "added", "place": "0.6 Å into the amorphous HfO₂ from interface 2", "bonds_angstrom": {"H239": 0.98, "Si4": 1.644}, "bond_angles_degrees": [115], "iao_charge": -0.83, "O 1s shift, eV": {"HSE06": 1.17, "r²SCAN": 1.22, "PBEsol": 1.03}, "parts_of_PBEsol's_shift_eV": {"initial_state": 0.39, "final_state": 0.64}}, {"atom": "Si4", "which": "bonded to the added O", "place": "0.6 Å into the Si from interface 2", "bonds_angstrom": {"O117": 1.634, "O238": 1.644, "Si11": 2.33, "Si12": 2.33}, "iao_charge": 1.06, "Si 2p shift, eV": {"HSE06": 1.29, "r²SCAN": 1.34, "PBEsol": 1.15}, "parts_of_PBEsol's_shift_eV": {"initial_state": 0.51, "final_state": 0.64}, "change_eV": {"HSE06": 0.43, "r²SCAN": 0.43, "PBEsol": 0.39}, "parts_of_PBEsol's_change_eV": {"initial_state": 0.28, "final_state": 0.11}}, {"atom": "O123", "which": "4.1 Å from the defect's centre", "place": "0.9 Å into the amorphous HfO₂ from interface 2", "bonds_angstrom": {"Si5": 1.639, "Hf169": 2.068}, "bond_angles_degrees": [136], "iao_charge": -0.87, "O 1s shift, eV": {"HSE06": 0.38, "r²SCAN": 0.41, "PBEsol": 0.31}, "parts_of_PBEsol's_shift_eV": {"initial_state": 0.41, "final_state": -0.1}, "change_eV": {"HSE06": -0.4, "r²SCAN": -0.38, "PBEsol": -0.36}, "parts_of_PBEsol's_change_eV": {"initial_state": -0.36, "final_state": 0.0}}], "near_atoms_angstrom": {"O238": [0.03, -0.43, -0.27], "H239": [0.71, 0.12, -0.71], "Si4": [-0.74, 0.31, 0.98], "O117": [-1.82, 1.43, 0.48], "O181": [1.53, 1.16, -1.91], "Si12": [0.76, 1.6, 2.21], "O202": [-1.24, 1.01, -2.44], "Si11": [-2.02, -1.19, 2.23], "Hf179": [-0.59, -0.84, -3.21], "O134": [-1.72, -2.13, -2.18], "O197": [0.78, -2.2, -2.67], "Hf211": [0.21, 2.48, -2.68], "O125": [2.57, -2.61, -0.53], "Si5": [2.27, 2.84, 0.84], "O116": [3.33, 1.66, 0.33], "Si1": [-3.02, 2.52, 0.71], "O123": [1.81, 3.64, -0.52], "Hf153": [3.51, 1.08, -2.13], "O204": [3.17, -0.67, -3.18], "Si18": [-0.64, 2.97, 3.5], "Si19": [-3.42, 0.19, 3.5]}, "PBEsol's initial-state changes of the near atoms' lines, with no hole, eV": {"Si4 2p": 0.28, "O117 1s": -0.04, "O181 1s": 0.19, "Si12 2p": -0.14, "O202 1s": 0.05, "Si11 2p": -0.02, "Hf179 4f": -0.07, "O134 1s": -0.01, "O197 1s": 0.01, "Hf211 4f": -0.04, "O125 1s": 0.0, "Si5 2p": -0.25, "O116 1s": -0.11, "Si1 2p": 0.01, "O123 1s": -0.36, "Hf153 4f": 0.08, "O204 1s": 0.05, "Si18 2p": -0.05, "Si19 2p": -0.02}}], "agreement_of_the_functionals_on_the_changes": {"margin": 0.1, "all methods": {"on_each_atom's_sign": {"agree": 2, "disagree": 0}, "on_each_pair's_order": {"agree": 1, "disagree": 0}}, "r²SCAN against HSE06": {"on_each_atom's_sign": {"agree": 2, "disagree": 0}, "on_each_pair's_order": {"agree": 1, "disagree": 0}, "mean_difference": 0.01, "mean_absolute_difference_as_percent_of_the_mean_size": 2.4, "mean_absolute_difference_in_changes_between_atoms_as_percent_of_their_mean_size": 2.4}, "PBEsol against HSE06": {"on_each_atom's_sign": {"agree": 2, "disagree": 0}, "on_each_pair's_order": {"agree": 1, "disagree": 0}, "mean_difference": 0.0, "mean_absolute_difference_as_percent_of_the_mean_size": 9.6, "mean_absolute_difference_in_changes_between_atoms_as_percent_of_their_mean_size": 9.6}}, "median minutes for one hole on 32 CPUs, with each functional starting from the last one's orbitals": {"PBEsol": 6.3, "r²SCAN": 5.4, "HSE06": 28.7}, "run_times": ["single points of the ground state in VASP, in PBEsol, then r²SCAN, then HSE06, 2 runs (237 to 238 atoms): 3,259 to 3,379 s each on 32 vCPUs (AMD EPYC).", "single points with a core hole in VASP, in PBEsol, then r²SCAN, then HSE06, 9 runs (237 to 238 atoms): 2,050 to 3,751 s each on 32 vCPUs (AMD EPYC, Intel Xeon)."]}